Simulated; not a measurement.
{"formula": "FeTiO3", "space_group": "Pnma", "property": "surface energy and band edges", "of": {"face": "(1 1 0)", "termination": "Fe, with O at 0.10 Å and O at 0.42 Å beneath it as cut"}, "method": {"name": "r²SCAN+U (U = 2.5 eV on Fe and 1.4 eV on Ti) on a slab", "program": "dft", "known_error": "Magnets with a gap are untested, and on ten faces of other crystals ionisation energies were on average 0.8 eV too low in r²SCAN and 0.4 eV off in HSE06, and up to 1.7 and 1.1 too low. No slab in those tests had a U."}, "notes": ["The slab was started in the crystal's magnetic order, and no other was tried at the face.", "The moments are sizes, for each element's outermost atoms, however deep those lie. Each is within a sphere whose radius is about 0.4 of its atom's shortest bond, so a change in that bond at the face changes the value by that alone.", "The cut isn't flat, but goes round some atoms.", "The slab is bare and stoichiometric. A learned potential (PET-OMat) chose its cut and starting positions, from which r²SCAN+U relaxed it, with its middle held. A reconstruction may have been missed.", "The remaining notes are on the crystal's structure and ground state.", "In our tests on oxides, the gap in r²SCAN with a U missed measured ones by 0.5 eV on average, and was about as often too wide as too narrow.", "r²SCAN+U can choose the wrong magnetic order, or give one to a crystal that really has none."], "caution": "Some of these results are doubtful; see the notes after them.", "values": {"surface_energy_J_per_m2": null, "ionisation_energy_eV": 5.69, "electron_affinity_eV": 4.21, "gap_at_face_eV": 1.48, "tensile_surface_stress_averaged_over_directions_N_per_m": -0.5, "outer_atoms_move_out_from_slab_middle_A": {"Fe": -0.21}, "moment_within_spheres_of_topmost_atoms_μB": {"Fe": 3.3}, "their_moment_within_spheres_in_the_crystal_μB": {"Fe": 3.42}}, "structure": {"cell": {"a": 5.224, "b": 7.477, "c": 5.193}, "sites": [["Fe", "4c", 0.0374, 0.25, 0.5108], ["Ti", "4a", 0, 0, 0], ["O", "4c", 0.4395, 0.25, 0.6056], ["O", "8d", 0.1794, 0.5573, 0.6743]], "relaxed_in": "r²SCAN+U (U = 2.5 eV on Fe and 1.4 eV on Ti)", "starting_structure": "a calculated one from the Open Quantum Materials Database", "slab": {"atoms": 100, "thickness_A": 21.4, "surface_cell": {"a": 5.19, "b": 9.12, "gamma": 90.0}}}, "ground_state": {"method": "r²SCAN+U", "program": "dft", "energy_above_hull_meV_per_atom": 63, "magnetic_order": "antiferromagnetic"}, "notes_on_the_results": {"notes": ["Those differ slightly, which adds to the error of any difference between the runs, and can by itself fail a check.", "Relaxed in a learned potential, the crystal would itself distort in this face's cell. That may have lowered the surface energy by up to 0.15 J/m², so it isn't given as a value. The slab's free planes may have distorted too, so its other values are less sure.", "The surface energy isn't converged with thickness, or else the two slabs' spins or orbitals are in different states: a thinner slab gives 1.15 J/m².", "A calculation of the band edges in HSE06 failed.", "The surface stress isn't converged with thickness: a thinner slab gives 0.1 N/m.", "The cut breaks 12.7 Ti–O (1.95 to 1.98 Å) and 4.2 Fe–O (2.16 Å) bonds per nm², besides 16.9 Fe–O (2.56 to 2.71 Å) contacts, for the two new faces together.", "In the slab's middle, the orbitals that have a U started from the crystal's own filling. Near its faces they went on from a thinner slab's, which had started from that too. The free atoms were slightly shaken. Some or all of the outer Fe ions ended in another filling than the crystal's. The outer ions' other fillings weren't searched, and one may lie lower.", "Another cut of this face, which the learned potential puts about as low or lower, wasn't calculated to the end or failed a check.", "The remaining notes are on the crystal's structure and ground state.", "The crystal lies 63 meV per atom above another structure of this formula, one from the Materials Project in space group P-1."]}, "run_times": {"this_property": ["The learned potential PET-OMat, first guess at the structure, which DFT may not use (20 atoms): 14 s on 4 vCPUs (AMD EPYC).", "The learned potential PET-OMat, screening and relaxations of candidate slabs, 4 runs: from 1.7 min (at most 96 atoms, 1 face) to 6.1 min (at most 200 atoms, 3 faces) on 16 vCPUs, summing to 14 min.", "r²SCAN+U relaxation in a fixed cell, 10 runs (spin-polarised): from 87 s (20 atoms, 64 k-points, 9 steps) to 23 min (120 atoms, 8 k-points, cell with vacuum, 11 steps) on 16 vCPUs, summing to 1.7 h.", "r²SCAN+U single point, 3 runs (20 atoms, spin-polarised): from 50 s (60 k-points) to 57 s (64 k-points) on 4 vCPUs (Intel Xeon), summing to 2.7 min.", "r²SCAN+U single point, 10 runs (spin-polarised, cell with vacuum): from 19 s (40 atoms, 12 k-points) to 4.8 min (120 atoms, 8 k-points) on 16 vCPUs, summing to 20 min.", "r²SCAN+U single point with band energies, 3 runs (spin-polarised, cell with vacuum): from 3.8 min (60 atoms, 12 k-points, bands at 29 k-points) to 11 min (100 atoms, 12 k-points, bands at 22 k-points) on 16 vCPUs (Intel Xeon), summing to 24 min.", "r²SCAN+U single point with band energies (20 atoms, 32 k-points, bands at 1 k-point, spin-polarised): 34 s on 4 vCPUs (Intel Xeon).", "r²SCAN+U relaxation in a fixed cell, with its SCF unconverged (40 atoms, 12 k-points, spin-polarised, cell with vacuum): 14 min on 16 vCPUs (Intel Xeon).", "r²SCAN+U relaxation in a fixed cell (40 atoms, 12 k-points, spin-polarised, cell with vacuum, 7 steps): 33 min on 32 vCPUs (Intel Xeon).", "HSE06 single point with band energies (20 atoms, 32 k-points, bands at 3 k-points, spin-polarised): 63 s on 16 vCPUs (AMD EPYC).", "HSE06 single point (40 atoms, 6 k-points, spin-polarised, cell with vacuum): 35 min on 16 vCPUs (Intel Xeon).", "HSE06 single point, unfinished (60 atoms, 6 k-points, spin-polarised, cell with vacuum): 20 h on 16 vCPUs (Intel Xeon).", "Together these used 393 vCPU-hours.", "These runs were for 5 cuts of its faces together."]}}